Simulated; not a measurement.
{"formula": "Y2MnRh3", "space_group": "R-3m", "property": "relaxed structure and formation energy", "method": {"name": "r²SCAN", "program": "dft", "known_error": "On magnetic metals in our tests, it missed measured formation enthalpies by 0.08 eV per atom and volumes by 2% on average. Its competing phases and elements may have used any of our builds. Put on one zero, their energies agreed within 0.13 meV per atom in nine of ten, but about one magnetic run in fifty ended in another state."}, "notes": ["A learned potential took the relaxation's first steps, and DFT finished it. No distortion of lower symmetry was looked for, except any that an order of spins or orbitals brings, so the crystal may be unstable against one.", "The hull is built from a list of measured and predicted phases of these elements, in the same method. Most of those were relaxed by a learned potential and then loosely by DFT, which in a few left the potential's cell as it was.", "In our tests the cohesive energies of 22 transition metals missed by 0.4 eV per atom on average, and a compound carries its elements' errors in proportion.", "The states at the Fermi level are averaged over about 0.1 eV.", "The formation energy is relative to hcp Y (ferromagnetic in r²SCAN, unlike the real metal; the moments lower that metal by about 40 meV per Y atom), antiferromagnetic δ-Mn (lower in r²SCAN than its usual form) and fcc Rh.", "Our list of phases has no other structure of this formula, so none was compared.", "r²SCAN can give a metal moments that are too large, or that the real one lacks, and can choose the wrong order."], "caution": "Some of these results are doubtful; see the notes after them.", "structure": {"cell": {"a": 5.529, "c": 12.098}, "sites": [["Y", "6c", 0, 0, 0.371], ["Mn", "3a", 0, 0, 0], ["Rh", "9d", 0.5, 0, 0.5]], "relaxed_in": "r²SCAN", "before_relaxation": {"source": "a guess, made by putting other elements into another crystal's structure, and relaxing or resizing it with learned potentials", "space_group": "R-3m", "cell": {"a": 5.518, "c": 12.133}, "sites": [["Y", "6c", 0, 0, 0.3723], ["Mn", "3a", 0, 0, 0], ["Rh", "9d", 0.5, 0, 0.5]]}}, "values": {"formation_energy_eV_per_atom": -0.732, "energy_above_hull_meV_per_atom": 0, "cohesive_energy_eV_per_atom": 5.36, "band_gap_eV": 0.0, "states_at_fermi_level_per_eV_per_atom": 0.52, "unenhanced_sommerfeld_coefficient_mJ_per_K2_per_mol_of_atoms": 1.23, "density_g_per_cm3": 8.42, "volume_Å3_per_atom": 17.79, "magnetic_order": "antiferromagnetic", "kind_of_order_is_decided_in_this_method": true, "net_moment_μB_per_formula_unit": 0.0, "dimensions_of_bonding": 3, "is_polar": false, "nearest_neighbours_Å": {"Mn–Rh": 2.57, "Y–Rh": 2.94}, "neighbours": {"Y": "9 Rh (3 at 2.94 and 6 at 3.17 Å), 4 Y (1 at 3.12 and 3 at 3.32 Å) and 3 Mn at 3.22 Å", "Mn": "6 Rh at 2.57 Å and 6 Y at 3.22 Å [icosahedron]", "Rh": "2 Mn at 2.57 Å, 4 Rh at 2.76 Å and 6 Y (2 at 2.94 and 4 at 3.17 Å) [icosahedron]"}, "lowest_mixture_of_other_formulas": [{"formula": "YRh", "space_group": "Pm-3m", "share_of_atoms": 0.5, "formation_energy_eV_per_atom": -0.874, "structure_is_from": "the Materials Project"}, {"formula": "Mn2Rh", "space_group": "Cmcm", "share_of_atoms": 0.25, "formation_energy_eV_per_atom": -0.39, "structure_is_from": "Alexandria"}, {"formula": "YRh2", "space_group": "Fd-3m", "share_of_atoms": 0.25, "formation_energy_eV_per_atom": -0.774, "structure_is_from": "the Materials Project"}], "energy_above_that_mixture_meV_per_atom": -4}, "notes_on_the_results": {"notes": ["The relaxed crystal is itself among the listed phases, one built by analogy with a form of Y₂NiRu₃.", "In its magnetic order, a distortion strains the crystal by up to 0.4%, which is averaged out in the structure that is given."]}, "run_times": {"relaxation_and_ground_state": ["The learned potential PET-OMat, first guess at the structure, which DFT may not use (6 atoms): 10 s on 4 vCPUs (AMD EPYC).", "r²SCAN single point, 6 runs (spin-polarised): from 8 s (6 atoms, 108 k-points) to 28 s (6 atoms, 1,024 k-points) on 4 vCPUs (AMD EPYC), summing to 1.7 min.", "r²SCAN single point, 4 runs (12 atoms, spin-polarised): from 13 s (256 k-points, light settings) to 31 s (512 k-points) on 16 vCPUs (AMD EPYC), summing to 75 s.", "r²SCAN relaxation, 3 runs (spin-polarised): from 10 s (6 atoms, 432 k-points, 5 steps) to 25 s (12 atoms, 192 k-points, 5 steps) on 16 vCPUs (AMD EPYC), summing to 48 s.", "r²SCAN single point with band energies (12 atoms, 512 k-points, bands at 308 k-points, spin-polarised): 55 s on 16 vCPUs (AMD EPYC).", "Together these used 55 vCPU-minutes."]}}